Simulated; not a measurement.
{"formula": "MgCoSnF6", "space_group": "P312", "property": "electric field gradients and quadrupole couplings", "method": {"name": "r²SCAN+U (U = 2.3 eV on Co)", "program": "dft", "known_error": "In our tests on 74 crystals, none a known magnet or with a U, 83 quadrupole couplings lay typically 10% from the measured ones, but small ones can be far off, and in four salts with nearly degenerate d orbitals Fe's Mössbauer splittings were mostly 1.6 to 3 times too large."}, "notes": ["The gradients are for atoms at rest. Vzz is the tensor's principal value of largest size. A coupling is the size of eQVzz/h, for the isotope's tabulated quadrupole moment Q (Stone, IAEA, INDC(NDS)-0833, 2021).", "Spin–orbit coupling is left out, which can move the gradients at and beside Sn. In our tests it moved some heavy elements' by next to nothing, and Bi's in Bi₂Se₃ by over half.", "The gradients are those of the magnetic state, whose order, uneven filling of the orbitals or slight distortion can give a site a gradient or an asymmetry that the structure's symmetry forbids. Where it makes a site's atoms differ, the largest is given. An NQR line leaves out the hyperfine field of that order, which would split it.", "The remaining notes are on the crystal's structure and ground state.", "In our tests on five chlorides and bromides, the gap in r²SCAN with a U was up to 1.5 eV too narrow. We have tested no fluoride, whose gap may be several eV too narrow.", "r²SCAN+U can choose the wrong magnetic order, or give one to a crystal that really has none."], "caution": "The crystal's structure or ground state is in some doubt; see the notes after the results.", "structure": {"cell": {"a": 5.324, "c": 5.084}, "sites": [["Mg", "1a", 0, 0, 0], ["Co", "1c", "1/3", "2/3", 0], ["Sn", "1f", "2/3", "1/3", 0.5], ["F", "6l", 0.0241, 0.3256, 0.7878]], "relaxed_in": "r²SCAN+U (U = 2.3 eV on Co)", "starting_structure": "a calculated one from the Alexandria database"}, "values": {"sites": {"Mg": {"Vzz_1e21_V_per_m2": 0.4, "asymmetry": 0.0, "isotope": "25Mg", "quadrupole_coupling_size_MHz": 1.94, "highest_NQR_line_MHz": 0.582}, "Co": {"Vzz_1e21_V_per_m2": 9.66, "asymmetry": 0.0, "Vzz_axis": "along c", "isotope": "59Co", "quadrupole_coupling_size_MHz": 98.2, "highest_NQR_line_MHz": 21.0}, "Sn": {"Vzz_1e21_V_per_m2": -2.1, "asymmetry": 0.0}, "F": {"Vzz_1e21_V_per_m2": -5.2, "asymmetry": 0.64}}}, "ground_state": {"method": "r²SCAN+U", "program": "dft", "energy_above_hull_meV_per_atom": 65, "magnetic_order": "antiferromagnetic", "kind_of_order_is_decided_in_this_method": false}, "notes_on_the_results": {"notes": ["By Löwdin's projections, Co's d orbitals hold 7.19 electrons, and dxy + dx²−y² − (dxz + dyz)/2 − dz² is +0.31, with z along the axis of Vzz. These counts move charge from anions to cations, so they compare only between sites with like neighbours, and to about 0.03 electron. A positive imbalance makes Vzz more positive, but uneven p orbitals, which aren't counted, often outweigh it.", "The remaining notes are on the crystal's structure and ground state.", "The magnetic order is undecided, since the lowest states are too close to rank with confidence.", "The electrons with a U may settle in several states, and this is the lowest that a search found in this cell."]}, "run_times": {"this_property": ["r²SCAN+U single point with electric field gradients (18 atoms, 192 k-points, spin-polarised): 32 s on 16 vCPUs (AMD EPYC).", "r²SCAN+U single point (18 atoms, 192 k-points, spin-polarised): 43 s on 16 vCPUs (AMD EPYC).", "Together these used 20 vCPU-minutes."]}}